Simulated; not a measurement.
{"material": "R-3m Bi₄Se₃(0001) on P6₃/mmc V₂AlC(0001)", "family": "joints between two conductors", "design": {"substrate": "V2AlC", "film": "Bi4Se3", "fit": 1}, "method": "One abrupt interface between two stoichiometric slabs in vacuum, at 0 K, with the film strained to the substrate. Indices are on the axes of each space group's standard setting. Each crystal was relaxed beforehand in r²SCAN+rVV10 in VASP. The learned potential PET-MAD ranked its faces and endings, and with D3 chose the arrangement, and but for magnetic metals and some other magnets set the film's thinning and inner displacements and each slab's far face, which DFT holds as they are. r²SCAN+rVV10 in our DFT code (PAW, 480 eV, dipole correction) relaxed up to 6 Å on each side of the interface, and the same atoms of each slab alone, for up to three pairs of endings. The values are those of the pair with the highest work of separation less the cost of its two cuts, which is the potential's less what the bare slabs gain in DFT.", "check_against_measurements": {"summary": "The works were compared with published values for 30 pairs. The 6 pairs of solid elements, whose values rest on estimated surface energies, were 0.27 J/m² off (root mean square), but the 24 of a metal on a carbide, nitride or boride, mostly measured as liquid drops and then raised by 28% (the median by which the solid metals' calculated surface energies exceed their liquids' measured surface tensions), were 1.3 J/m² too high on average, and their differences hardly beat predicting none (1.15 against 1.26 J/m²). The work functions of 41 faces, nearly all of elements, were 0.31 eV off, and 0.11 eV too low on average. Works between other compounds, and the distance, are unchecked. About a fifth of the library was added after this comparison: most of its magnets, ordered alloys and semimetals, every crystal of over 24 atoms, and those with Pr, Nd or a noble gas.", "properties": {"work of separation": {"bar": "missed, with an error in a change of 1.18 J/m², against a bar of 0.45 and 1.44 for predicting no change", "least_change_taken_as_resolved": "1.45 J/m²"}, "contact potential": {"bar": "missed, with an error in a change of 0.41 eV, against a bar of 0.30 and 0.82 for predicting no change", "least_change_taken_as_resolved": "0.45 eV"}}}, "warnings": ["Nothing tests how far the two crystals would react in time, or whether this interface could be grown. Other faces, endings or oxygen contents can give very different values."], "caution": "Some of these results are doubtful; see the notes after them.", "substrate": {"formula": "V2AlC", "space_group": "P6_3/mmc", "lattice_lengths_A": [2.88, 2.88, 13.097], "face": "(0001)", "cells_in_the_ending": 1, "outer_planes_before_relaxing": "V, C at 1.1 Å, V at 2.3 Å", "on_the_relaxed_bare_face": "each element's outermost atom lies at a depth of 0.0 Å for V, 1.0 Å for C and 4.4 Å for Al", "bare_work_function_eV": 4.91}, "film": {"formula": "Bi4Se3", "space_group": "R-3m", "lattice_lengths_A": [4.275, 4.275, 40.73], "face": "(0001)", "cells_in_the_ending": 1, "outer_planes_before_relaxing": "Se, Bi at 1.5 Å", "on_the_relaxed_bare_face": "each element's outermost atom lies at a depth of 0.0 Å for Se and 1.4 Å for Bi", "note": "The lattice lengths are the unstrained crystal's, and the bare levels the strained film's.", "bare_work_function_eV": 5.13}, "fit": "4 cells of Bi₄Se₃(0001) on 9 of V₂AlC(0001), with [11-20] along [11-20], in 64.6 Å² and 100 atoms; the film is strained by +1.1% and +1.1% in the plane and −1.6% along its normal", "values": {"work_of_separation_J_per_m2": 2.77, "shortest_distance_across_A": 2.46, "contact_potential_eV": 0.23}, "standard_errors": {"contact_potential_eV": 0.06}, "definitions": {"work_of_separation_J_per_m2": "The energy to part the interface into two relaxed slabs, with the film still strained.", "shortest_distance_across_A": "The shortest distance between an atom of the substrate and one of the film.", "contact_potential_eV": "The film's work function less the substrate's, on the bare faces that join.", "standard_errors": "Rough allowances for tied endings, a field in a slab, charge in r²SCAN's bands or a semimetal's gap on the k-mesh. They aren't statistical, and leave out the method's own error."}, "search": ["the learned potential PET-MAD, with D3's dispersion, relaxed 64 placings of 4 pairs of endings, and has a work of separation of 3.38 J/m² for this one", "V₂AlC ends, before relaxing and in one cell of its face, in V, C at 1.1 Å, V at 2.3 Å", "Bi₄Se₃ ends, before relaxing and in one cell of its face, in Se, Bi at 1.5 Å"], "other_endings": ["in the same DFT with Bi₄Se₃ ending in Bi, Bi at 1.7 Å, which ranks 1.09 J/m² behind: contact potential −0.40 eV and work of separation 1.68 J/m², with a bare work function of 4.51 eV for Bi₄Se₃ and Bi–V nearest across (its joined cell's furthest atom, of Bi, moved 0.28 Å)"], "bonding": "shortest distance across 2.46 Å (Se–V, the film's atom first); contacts within 1.17 times their covalent radii and 0.7 Å of both atoms' shortest: Se–V 18.6 per nm² at 2.46–2.53 Å, Bi–V 13.9 per nm² at 2.85–3.04 Å", "structure": {"cell_A": [[8.639, 0.0, 0.0], [-4.32, 7.482, 0.0], [0.0, 0.0, 38.4]], "symbols": "Al V C V Al V C V Al V C V Al V C V Al V C V Al V C V Al V C V Al V C V Al V C V Al V C V Al V C V Al V C V Al V C V Al V C V Al V C V Al V C V Al V C V Al V C V Bi Bi Se Bi Se Bi Se Bi Bi Se Bi Se Bi Se Bi Bi Se Bi Se Bi Se Bi Bi Se Bi Se Bi Se", "substrate_atoms": 72, "positions_from_the_learned_potential_A": [[0.0, 1.67, 7.08], [1.44, 0.83, 9.29], [0.0, 0.0, 10.41], [0.0, 1.67, 11.54], [1.44, 0.83, 13.69], [0.0, 1.66, 15.85], [4.32, 7.47, 16.98], [1.44, 0.83, 18.06], [-1.44, 4.16, 7.08], [0.0, 3.33, 9.29], [-1.44, 2.5, 10.41], [-1.44, 4.16, 11.54], [0.0, 3.33, 13.69], [-1.44, 4.15, 15.85], [7.2, 2.49, 16.99], [-0.02, 3.31, 18.09], [-2.88, 6.65, 7.08], [-1.44, 5.82, 9.29], [-2.88, 4.99, 10.41], [-2.88, 6.65, 11.54], [-1.44, 5.82, 13.69], [-2.87, 6.65, 15.85], [5.76, 4.99, 16.98], [-1.44, 5.81, 18.06], [2.88, 1.67, 7.08], [4.32, 0.83, 9.29], [2.88, 0.0, 10.41], [2.88, 1.67, 11.54], [4.32, 0.83, 13.69], [2.88, 1.65, 15.85], [-1.44, 7.48, 16.98], [4.33, 0.83, 18.06], [1.44, 4.16, 7.08], [2.88, 3.33, 9.29], [1.44, 2.5, 10.41], [1.44, 4.16, 11.54], [2.88, 3.33, 13.69], [1.42, 4.14, 15.83], [1.45, 2.49, 16.98], [2.88, 3.38, 18.04], [0.0, 6.65, 7.08], [1.44, 5.82, 9.29], [0.0, 4.99, 10.41], [0.0, 6.65, 11.54], [1.44, 5.82, 13.69], [-0.01, 6.65, 15.85], [0.01, 4.99, 16.98], [1.49, 5.79, 18.04], [5.76, 1.67, 7.08], [7.2, 0.83, 9.29], [5.76, 0.0, 10.41], [5.76, 1.67, 11.54], [7.2, 0.83, 13.69], [5.76, 1.66, 15.85], [1.44, 7.47, 16.98], [7.2, 0.85, 18.09], [4.32, 4.16, 7.08], [5.76, 3.33, 9.29], [4.32, 2.5, 10.41], [4.32, 4.16, 11.54], [5.76, 3.33, 13.69], [4.35, 4.14, 15.84], [4.32, 2.49, 16.98], [5.78, 3.31, 18.1], [2.88, 6.65, 7.08], [4.32, 5.82, 9.29], [2.88, 4.99, 10.41], [2.88, 6.65, 11.54], [4.32, 5.82, 13.69], [2.88, 6.68, 15.83], [2.88, 4.99, 16.86], [4.27, 5.79, 18.04], [5.03, 1.24, 31.32], [0.72, 3.74, 29.6], [7.19, 2.49, 27.07], [5.03, 1.25, 25.59], [5.06, 3.73, 23.76], [-1.44, 2.5, 22.65], [5.7, 1.62, 19.97], [0.71, 1.24, 31.32], [5.04, 3.74, 29.6], [2.87, 2.49, 27.07], [0.71, 1.25, 25.59], [0.69, 3.73, 23.76], [2.88, 1.9, 20.54], [0.06, 1.63, 19.97], [2.87, 4.99, 31.32], [-1.44, 7.48, 29.6], [5.03, 6.23, 27.07], [2.87, 4.99, 25.59], [7.2, 0.03, 23.76], [-3.1, 6.53, 20.54], [2.88, 4.98, 19.97], [-1.45, 4.99, 31.32], [2.88, 7.48, 29.6], [0.71, 6.23, 27.07], [-1.45, 4.99, 25.59], [2.87, 0.0, 23.99], [0.21, 6.53, 20.54], [-1.44, 4.23, 19.97]], "relaxed_positions_A": [[0.0, 1.67, 7.08], [1.44, 0.83, 9.29], [0.0, 0.0, 10.41], [0.0, 1.67, 11.54], [1.44, 0.83, 13.69], [-0.0, 1.66, 15.86], [4.32, 7.48, 16.97], [1.43, 0.84, 18.08], [-1.44, 4.16, 7.08], [0.0, 3.33, 9.29], [-1.44, 2.5, 10.41], [-1.44, 4.16, 11.54], [0.0, 3.33, 13.69], [-1.44, 4.16, 15.86], [7.19, 2.5, 16.99], [-0.01, 3.31, 18.09], [-2.88, 6.65, 7.08], [-1.44, 5.82, 9.29], [-2.88, 4.99, 10.41], [-2.88, 6.65, 11.54], [-1.44, 5.82, 13.69], [-2.88, 6.65, 15.86], [5.75, 4.99, 16.98], [-1.45, 5.81, 18.07], [2.88, 1.67, 7.08], [4.32, 0.83, 9.29], [2.88, 0.0, 10.41], [2.88, 1.67, 11.54], [4.32, 0.83, 13.69], [2.88, 1.66, 15.86], [-1.44, 7.48, 16.98], [4.33, 0.84, 18.07], [1.44, 4.16, 7.08], [2.88, 3.33, 9.29], [1.44, 2.5, 10.41], [1.44, 4.16, 11.54], [2.88, 3.33, 13.69], [1.42, 4.15, 15.84], [1.44, 2.49, 16.97], [2.87, 3.39, 18.04], [0.0, 6.65, 7.08], [1.44, 5.82, 9.29], [0.0, 4.99, 10.41], [0.0, 6.65, 11.54], [1.44, 5.82, 13.69], [-0.01, 6.66, 15.85], [-0.0, 4.99, 16.97], [1.48, 5.8, 18.03], [5.76, 1.67, 7.08], [7.2, 0.83, 9.29], [5.76, 0.0, 10.41], [5.76, 1.67, 11.54], [7.2, 0.83, 13.69], [5.76, 1.67, 15.86], [1.44, 7.48, 16.97], [7.21, 0.85, 18.09], [4.32, 4.16, 7.08], [5.76, 3.33, 9.29], [4.32, 2.5, 10.41], [4.32, 4.16, 11.54], [5.76, 3.33, 13.69], [4.34, 4.14, 15.84], [4.31, 2.5, 16.98], [5.76, 3.32, 18.1], [2.88, 6.65, 7.08], [4.32, 5.82, 9.29], [2.88, 4.99, 10.41], [2.88, 6.65, 11.54], [4.32, 5.82, 13.69], [2.87, 6.67, 15.84], [2.88, 4.99, 16.87], [4.26, 5.8, 18.04], [5.03, 1.25, 31.29], [0.72, 3.74, 29.57], [7.19, 2.5, 27.04], [5.03, 1.25, 25.56], [5.05, 3.74, 23.71], [-1.44, 2.49, 22.67], [5.71, 1.62, 19.96], [0.72, 1.25, 31.29], [5.04, 3.74, 29.57], [2.87, 2.5, 27.04], [0.71, 1.25, 25.56], [0.71, 3.75, 23.73], [2.89, 1.94, 20.51], [0.07, 1.63, 19.97], [2.88, 4.99, 31.29], [-1.44, 7.49, 29.57], [5.03, 6.24, 27.04], [2.87, 4.99, 25.56], [7.18, 0.01, 23.73], [-3.12, 6.51, 20.51], [2.87, 4.99, 19.96], [-1.44, 4.99, 31.29], [2.88, 7.49, 29.57], [0.71, 6.24, 27.04], [-1.45, 4.99, 25.56], [2.86, 0.01, 23.93], [0.23, 6.52, 20.49], [-1.43, 4.22, 19.96]], "largest_force_eV_per_A": 0.025}, "notes_on_the_results": {"warnings": ["Bi₄Se₃ has few states at its Fermi level, which its faces, strain or doping can therefore move, and it's calculated without spin–orbit coupling. On this k-mesh its slab shows a gap of 0.11 eV, within which that level is unsure, and the standard errors allow half of it.", "The joined cell has rearranged, moving an atom of Bi in Bi₄Se₃ by 1.5 Å, and another search could end elsewhere.", "The crystals have begun to react or mix, and the values include that. These atoms have lost at least half of their shortest bonds to their own crystal, and are bonded to the other: 3 Bi of Bi₄Se₃ (from Se to V).", "In the joined cell, through much of the slab of Bi₄Se₃, some distances between neighbours have changed by about 0.6 Å beyond any strain, so it may no longer have the structure that is named."]}, "run_times": ["structure search with the learned potential PET-MAD and D3 (100 atoms): 147 s on 16 vCPUs (Intel Xeon).", "r²SCAN+rVV10 relaxation of a slab in our DFT code, 5 runs (28 to 100 atoms): 32 to 227 s each on 16 vCPUs (AMD EPYC, Intel Xeon).", "r²SCAN+rVV10 single point of a slab in our DFT code, 2 runs (100 atoms): 243 to 323 s each on 60 vCPUs (Intel Xeon).", "r²SCAN+rVV10 single point of a slab in our DFT code, 3 runs (28 to 72 atoms): 61 to 75 s each on 16 vCPUs (Intel Xeon)."]}